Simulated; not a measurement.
{"formula": "TaMn2Ni9", "space_group": "P4/mmm", "property": "Bader charges", "method": {"name": "r²SCAN, with Bader's analysis of the density", "program": "our DFT code", "known_error": "In our tests on over 100 crystals, our DFT code's and VASP's mean charges of an element differed by 0.01 e in the median, and by about 0.3 e at most, in perchlorates, where our DFT code's match a calculation with all the electrons."}, "notes": ["Sites are numbered by element in the order of the structure's list, and are given only where an element's atoms differ by 0.05 e or more.", "A Bader charge is not an oxidation state: in a salt it's usually smaller, and in an alloy it also counts how the atoms share the space.", "Our own script averages the atoms' charges, and gives any maximum of the density on a bond between two like atoms of a non-metal or metalloid to those atoms.", "Electrons between the atoms, as in an electride, count as an atom's unless the density has a maximum there.", "The values leave out spin–orbit coupling.", "The remaining notes are on the crystal's structure and ground state.", "r²SCAN can give a metal moments that are too large, or that the real one lacks, and can choose the wrong order."], "caution": "The crystal's structure or ground state is in some doubt; see the notes after the results.", "structure": {"cell": {"a": 3.587, "c": 10.727}, "sites": [["Ta", "1a", 0, 0, 0], ["Mn", "2g", 0, 0, 0.3386], ["Ni", "1c", 0.5, 0.5, 0], ["Ni", "2e", 0, 0.5, 0.5], ["Ni", "2h", 0.5, 0.5, 0.3337], ["Ni", "4i", 0, 0.5, 0.1696]], "relaxed_in": "r²SCAN", "starting_structure": "a calculated one from the Alexandria database"}, "values": {"mean_charges_e": {"Ta": 1.36, "Mn": 0.69, "Ni": -0.3}, "charges_of_unlike_sites_e": {"Ni1": -0.45, "Ni2": -0.23, "Ni3": -0.22, "Ni4": -0.34}, "mean_basin_volumes_Å3": {"Ta": 12.2, "Mn": 10.2, "Ni": 11.7}}, "ground_state": {"method": "r²SCAN", "program": "our DFT code", "energy_above_hull_meV_per_atom": 11, "magnetic_order": "ferromagnetic", "kind_of_order_is_decided_in_this_method": false}, "notes_on_the_results": {"notes": ["The remaining notes are on the crystal's structure and ground state.", "The magnetic order is undecided, since the lowest states are too close to rank with confidence."]}, "run_times": {"this_property": ["Our DFT code, r²SCAN single point with Bader charges (12 atoms, 784 k-points, spin-polarised): 74 s on 16 vCPUs (Intel Xeon)."]}}